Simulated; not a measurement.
{"material": "amorphous SiO₂/largely crystalline HfO₂ with an oxide layer of 50% Ge and 50% Rb, at 3.6×10¹⁴ cations/cm²", "family": "thinner and thicker dipole layers between amorphous silica and largely crystalline hafnia", "design": {"dopant": "Rb", "codopant": "Ge", "share": 50, "cations": 4}, "added_cations_1e14_per_cm2": {"Ge": 1.81, "Rb": 1.81}, "method": "Learned potentials made this structure. NEP89 quenched the two films, and PET-MAD relaxed them, and then, with every mass set to 25 u, melted the middle of the stack at 5000 K, held it at 3200 K for 4.5 ps, cooled it to 1400 K in 9 ps and then to 100 K, and relaxed it. r²SCAN at 500 eV (PAW, Γ point, dipole correction) then relaxed it for up to 12 steps, towards 0.12 eV/Å. Atoms tagged 0 stayed where the potentials put them, and those tagged 2 moved as one body. The undoped stacks' and crystalline oxides' values were calculated beforehand in the DFT code, with the same PAW files. A threshold shift is the vacuum step of a blank, which is the same stack with a layer of HfO₂, less this stack's. The blank's layer has as many cations as this one. What HSE06 adds to the blank is taken from a blank with eight. No cell was tested for whether bonds still join the silica to the hafnia.", "check_against_measurements": "At this dose the method failed its check. With La, Al and Y, mean shifts from the blank were 0.165 V off, where predicting no shift gives 0.166, though the three came out in the measured order. From the stack with no layer, which wasn't the check's zero, they were 0.05 V off. The measured values were interpolated or scaled from other doses, and the other elements and quantities are unchecked at this one. No measured shift was compared for Ge. No measured shift was compared for Rb.", "limits": "There is no silicon channel, gate metal or fixed charge, and the layer was put at the interface by hand. The potentials have no explicit long-range electrostatics. PET-MAD's energies favour large dipoles more than r²SCAN's do, so it probably exaggerates differences between layers. The slab's free faces can set its gap. The melt's height is fixed by an assumed volume for each oxide, which the added thickness mostly repeats.", "note": "This is one small glass. Its step scatters from glass to glass by 0.6 to 1.2 V, depending on the layer, so only the mean of many is a prediction. A state's shares are as the DFT code divides it among the atoms, and another division would give other shares.", "zero_of_the_shifts": "The blank only adds HfO₂ to HfO₂, which should shift nothing, yet its vacuum step lies 0.21 ± 0.05 V from that of the stack with no layer, for an unknown cause. So the zero of these shifts is unsure by about that much, and those from the blank were mostly more negative than the measured ones.", "threshold_shift_of_all_cells_V": {"mean": -0.811, "standard_error": 0.086, "cells": 125, "mean_from_the_stack_with_no_layer": -0.596}, "r2SCAN": {"vacuum_step_hafnia_less_silica_eV": 0.251, "slab_gap_eV": 3.76, "highest_filled_state_shares": {"O": 0.94, "Si": 0.0, "Hf": 0.04, "Rb": 0.0, "Ge": 0.01}, "lowest_empty_state_shares": {"O": 0.68, "Si": 0.27, "Hf": 0.01, "Rb": 0.02, "Ge": 0.02}, "threshold_shift_V": -0.576, "largest_force_left_eV_per_angstrom": 0.104, "dopants": {"Ge": {"effective_coordination_number": 4.09, "oxygen_bond_angstrom": 1.775, "share_of_its_oxygens_on_Si": 0.44, "share_of_its_oxygens_on_Hf": 0.56}, "Rb": {"effective_coordination_number": 7.41, "oxygen_bond_angstrom": 3.091, "share_of_its_oxygens_on_Si": 0.83, "share_of_its_oxygens_on_Hf": 0.28}}, "Si_O_Si_bridges": 43, "oxygens_on_one_Si": 10, "O_O_bonds": 0}, "structure_from_the_learned_potentials": {"cell_angstrom": [10.5, 10.5, 28.0], "elements": "O Si O O O O Si O O O Si O O O Si O O Si O Si O Si O O O Si O Si Si O Si Si O O O O Si O O O O O Si O O O O O Si Si Si Si O O O O O O O O Si O O Si Si Si O O Si O Si O Hf O O O Hf Hf Hf O O O Hf Hf O O O Hf Hf O O Hf O O O O Hf O O Hf Hf Hf O O O O O O Hf O Hf O O O O O Hf O Hf Hf O Hf O Hf O O O O O O Hf O Hf O O O O O Hf Hf O O O O Rb Rb O O Ge O O Ge O", "tags": "101011110110010110111010100010111101110000100001001010100100000101101100222222211122122112121111122112221122211121212121212121212211221212111211111111111", "positions_angstrom": [[5.685, 0.345, 13.089], [9.276, 6.598, 8.807], [9.521, 0.858, 10.049], [2.996, 5.014, 5.09], [7.89, 3.184, 10.071], [9.346, 8.604, 12.187], [0.283, 3.445, 14.808], [10.478, 0.331, 12.555], [1.563, 6.036, 6.821], [8.73, 6.65, 10.371], [0.314, 0.736, 11.045], [9.256, 2.443, 7.374], [2.486, 1.594, 8.814], [8.182, 10.31, 13.74], [8.118, 1.306, 7.263], [0.074, 4.61, 10.901], [5.45, 3.27, 11.298], [5.619, 5.34, 8.361], [1.508, 10.284, 10.455], [2.872, 0.429, 9.851], [10.28, 3.674, 13.255], [3.418, 9.474, 7.344], [3.541, 2.786, 13.019], [8.483, 7.932, 8.288], [3.824, 1.207, 10.904], [4.455, 5.193, 5.792], [5.246, 6.572, 5.43], [1.819, 4.564, 6.157], [7.189, 0.923, 13.095], [4.248, 5.209, 7.45], [4.844, 9.874, 14.087], [1.156, 3.571, 10.238], [4.049, 4.594, 16.897], [1.578, 2.521, 14.986], [0.328, 7.123, 8.753], [7.127, 7.194, 12.487], [9.642, 9.705, 13.376], [2.788, 3.762, 10.578], [0.644, 3.569, 8.661], [4.739, 2.2, 7.507], [10.146, 8.079, 6.379], [4.772, 8.794, 6.768], [8.681, 7.153, 11.954], [6.522, 4.073, 7.842], [7.016, 1.912, 6.229], [3.622, 9.763, 8.946], [6.17, 6.789, 7.888], [7.416, 1.003, 11.458], [5.922, 2.996, 6.75], [5.887, 7.631, 6.515], [8.061, 1.582, 10.1], [8.675, 8.676, 6.863], [7.368, 2.301, 13.862], [8.685, 10.321, 6.912], [0.919, 2.209, 11.057], [0.257, 4.085, 6.054], [2.465, 3.141, 6.678], [9.657, 6.163, 12.788], [2.119, 8.528, 7.197], [7.323, 1.287, 8.678], [10.026, 3.853, 7.507], [3.101, 0.407, 6.611], [5.366, 3.873, 5.49], [6.787, 4.098, 10.866], [0.922, 7.451, 7.26], [9.574, 4.644, 12.212], [7.9, 4.556, 12.004], [9.201, 5.213, 7.908], [3.874, 2.789, 11.467], [6.035, 5.293, 9.955], [3.167, 1.871, 7.359], [7.318, 8.254, 6.025], [9.628, 2.413, 21.381], [8.274, 9.417, 22.841], [3.023, 5.913, 22.851], [8.273, 5.912, 22.843], [9.641, 5.912, 21.374], [6.972, 4.16, 22.48], [9.641, 9.414, 21.372], [7.096, 4.486, 15.51], [10.187, 7.334, 17.314], [9.416, 5.768, 19.29], [1.726, 7.662, 22.481], [6.978, 7.663, 22.472], [1.994, 6.211, 18.203], [8.215, 0.677, 20.891], [5.824, 2.415, 22.909], [3.41, 1.894, 14.821], [6.306, 8.811, 16.949], [2.965, 4.155, 20.9], [8.352, 9.18, 17.136], [1.719, 0.665, 22.488], [9.554, 2.617, 15.414], [9.042, 4.464, 17.192], [4.273, 5.966, 19.329], [3.374, 0.0, 14.212], [5.46, 1.973, 17.485], [0.571, 2.413, 22.91], [5.494, 4.16, 21.096], [3.165, 4.321, 18.644], [0.329, 5.262, 17.414], [4.389, 5.913, 21.378], [0.245, 4.16, 21.098], [5.833, 5.918, 22.901], [10.419, 9.224, 14.705], [3.533, 1.047, 17.024], [2.977, 7.665, 20.897], [5.493, 0.667, 21.096], [4.377, 2.414, 21.388], [9.052, 2.373, 19.256], [2.766, 0.397, 18.67], [10.183, 0.575, 17.382], [5.834, 9.412, 22.902], [6.39, 0.142, 18.138], [5.504, 7.665, 21.084], [5.162, 2.383, 15.604], [6.972, 0.666, 22.48], [7.534, 1.959, 16.933], [4.388, 9.415, 21.38], [10.489, 9.282, 16.727], [3.015, 2.416, 22.869], [8.691, 7.578, 18.686], [8.216, 4.154, 20.892], [8.097, 4.05, 18.783], [0.582, 5.916, 22.905], [9.398, 9.406, 19.325], [3.022, 9.416, 22.852], [4.064, 2.383, 19.145], [0.245, 0.667, 21.097], [2.964, 0.677, 20.902], [3.296, 7.62, 18.621], [1.811, 9.266, 17.862], [1.72, 4.16, 22.487], [8.265, 2.415, 22.86], [4.605, 7.612, 17.122], [0.256, 7.664, 21.088], [6.23, 3.89, 18.12], [8.228, 7.665, 20.887], [8.481, 0.579, 18.426], [5.76, 5.558, 16.515], [4.044, 9.517, 19.233], [0.581, 9.41, 22.904], [5.048, 5.861, 14.51], [6.978, 6.915, 17.979], [2.384, 6.578, 14.122], [6.008, 8.997, 10.502], [5.588, 9.897, 15.504], [6.856, 7.46, 15.441], [6.052, 7.142, 13.93], [4.86, 8.383, 13.405], [1.366, 3.719, 18.177], [7.847, 2.933, 15.472], [0.633, 4.894, 15.472]]}, "structure_after_r2SCAN": {"cell_angstrom": [10.5, 10.5, 28.0], "elements": "O Si O O O O Si O O O Si O O O Si O O Si O Si O Si O O O Si O Si Si O Si Si O O O O Si O O O O O Si O O O O O Si Si Si Si O O O O O O O O Si O O Si Si Si O O Si O Si O Hf O O O Hf Hf Hf O O O Hf Hf O O O Hf Hf O O Hf O O O O Hf O O Hf Hf Hf O O O O O O Hf O Hf O O O O O Hf O Hf Hf O Hf O Hf O O O O O O Hf O Hf O O O O O Hf Hf O O O O Rb Rb O O Ge O O Ge O", "tags": "101011110110010110111010100010111101110000100001001010100100000101101100222222211122122112121111122112221122211121212121212121212211221212111211111111111", "positions_angstrom": [[5.519, 0.059, 12.791], [9.276, 6.598, 8.807], [9.484, 0.898, 10.016], [2.996, 5.014, 5.09], [7.769, 3.169, 10.105], [9.041, 8.561, 12.043], [-0.163, 3.163, 14.61], [10.338, 0.21, 12.478], [1.563, 6.036, 6.821], [8.627, 6.572, 10.311], [0.26, 0.718, 11.024], [9.256, 2.443, 7.374], [2.486, 1.594, 8.814], [7.99, 10.288, 13.673], [8.118, 1.306, 7.263], [-0.029, 4.603, 10.865], [5.306, 3.263, 11.317], [5.619, 5.34, 8.361], [1.453, 10.277, 10.408], [2.837, 0.418, 9.848], [9.939, 3.452, 13.042], [3.418, 9.474, 7.344], [3.24, 2.773, 12.95], [8.483, 7.932, 8.288], [3.762, 1.214, 10.89], [4.455, 5.193, 5.792], [5.246, 6.572, 5.43], [1.819, 4.564, 6.157], [6.93, 0.808, 12.99], [4.248, 5.209, 7.45], [4.453, 9.686, 13.649], [1.087, 3.567, 10.251], [3.379, 4.332, 16.513], [1.098, 2.211, 14.771], [0.328, 7.123, 8.753], [6.879, 7.085, 12.34], [9.397, 9.625, 13.246], [2.707, 3.783, 10.529], [0.644, 3.569, 8.661], [4.739, 2.2, 7.507], [10.146, 8.079, 6.379], [4.772, 8.794, 6.768], [8.452, 7.066, 11.895], [6.522, 4.073, 7.842], [7.016, 1.912, 6.229], [3.622, 9.763, 8.946], [6.17, 6.789, 7.888], [7.318, 0.928, 11.388], [5.922, 2.996, 6.75], [5.887, 7.631, 6.515], [8.01, 1.577, 10.112], [8.675, 8.676, 6.863], [6.882, 2.185, 13.754], [8.685, 10.321, 6.912], [0.881, 2.188, 11.058], [0.257, 4.085, 6.054], [2.465, 3.141, 6.678], [9.485, 6.125, 12.734], [2.119, 8.528, 7.197], [7.323, 1.287, 8.678], [10.026, 3.853, 7.507], [3.101, 0.407, 6.611], [5.366, 3.873, 5.49], [6.634, 4.067, 10.879], [0.922, 7.451, 7.26], [9.395, 4.613, 12.125], [7.722, 4.586, 11.98], [9.201, 5.213, 7.908], [3.732, 2.791, 11.454], [5.913, 5.265, 9.952], [3.167, 1.871, 7.359], [7.318, 8.254, 6.025], [8.933, 2.14, 21.022], [7.578, 9.144, 22.483], [2.327, 5.64, 22.493], [7.577, 5.639, 22.484], [8.946, 5.639, 21.016], [6.276, 3.887, 22.122], [8.945, 9.141, 21.014], [6.469, 4.342, 15.228], [9.486, 7.06, 17.009], [8.705, 5.463, 18.907], [1.031, 7.389, 22.123], [6.282, 7.39, 22.114], [1.355, 5.985, 17.773], [7.519, 0.404, 20.533], [5.128, 2.142, 22.551], [2.94, 1.624, 14.58], [5.621, 8.595, 16.644], [2.269, 3.882, 20.542], [7.659, 8.929, 16.864], [1.023, 0.392, 22.13], [9.067, 2.359, 15.145], [8.371, 4.15, 16.798], [3.596, 5.707, 18.965], [3.005, -0.123, 13.611], [4.863, 1.764, 17.2], [-0.125, 2.14, 22.552], [4.798, 3.887, 20.738], [2.504, 4.071, 18.272], [-0.349, 5.028, 17.147], [3.693, 5.64, 21.02], [-0.45, 3.887, 20.74], [5.138, 5.645, 22.542], [10.107, 8.996, 14.544], [2.948, 0.76, 16.658], [2.282, 7.392, 20.538], [4.797, 0.394, 20.738], [3.681, 2.141, 21.029], [8.45, 2.108, 18.945], [2.176, 0.163, 18.336], [9.511, 0.34, 17.085], [5.139, 9.138, 22.544], [5.743, -0.066, 17.802], [4.808, 7.392, 20.726], [4.669, 2.131, 15.34], [6.276, 0.393, 22.121], [6.975, 1.854, 16.769], [3.693, 9.142, 21.022], [9.867, 9.031, 16.551], [2.319, 2.143, 22.511], [7.974, 7.307, 18.351], [7.52, 3.881, 20.534], [7.436, 3.73, 18.431], [-0.114, 5.643, 22.547], [8.79, 9.114, 18.961], [2.327, 9.143, 22.494], [3.368, 2.11, 18.782], [-0.451, 0.394, 20.739], [2.268, 0.404, 20.543], [2.644, 7.364, 18.281], [1.169, 9.023, 17.593], [1.024, 3.887, 22.129], [7.57, 2.142, 22.502], [3.905, 7.366, 16.731], [-0.44, 7.391, 20.73], [5.542, 3.697, 17.834], [7.533, 7.392, 20.529], [7.829, 0.324, 18.141], [5.084, 5.353, 16.19], [3.433, 9.255, 18.866], [-0.115, 9.137, 22.545], [4.511, 5.697, 14.117], [6.245, 6.687, 17.657], [1.865, 6.571, 14.156], [6.032, 8.952, 10.33], [4.974, 9.665, 15.163], [6.264, 7.279, 15.172], [5.589, 6.951, 13.613], [4.476, 8.2, 12.962], [0.674, 3.496, 17.921], [7.414, 2.89, 15.352], [0.114, 4.626, 15.256]]}, "run_times": ["melt and quench of 2 cells with the learned potential PET-MAD, 64 runs (153 atoms): 1,929 to 5,661 s each on 4 vCPUs (AMD EPYC, Intel Xeon).", "r²SCAN relaxation, 128 runs (153 atoms): 96 to 841 s each on 16 vCPUs (AMD EPYC, Intel Xeon).", "HSE06 single point, 4 runs (153 atoms): 446 to 728 s each on 16 vCPUs (AMD EPYC, Intel Xeon)."]}